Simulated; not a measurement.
{"formula": "LaYTeO6", "space_group": "P-31c", "property": "band gap", "method": {"name": "HSE06, without phonons or spin–orbit coupling, but for the values that name the coupling", "program": "dft", "known_error": "In our tests on crystals other than halides to which it gave 4 to 6 eV, HSE06 missed 14 measured band gaps by 0.4 eV on average, nearly always too narrow, and 28 edges of absorption by as much, either way."}, "notes": ["The change that spin–orbit coupling makes to the gap is from HSE06 made self-consistent with it."], "values": {"band_gap_eV": 5.17, "gap_type": "direct", "valence_top_at": "M", "conduction_bottom_at": "M", "least_direct_gap_eV": 5.17, "band_gap_with_spin_orbit_eV": 5.18, "least_direct_gap_with_spin_orbit_eV": 5.18}, "structure": {"cell": {"a": 5.582, "c": 9.959}, "sites": [["La", "2b", 0, 0, 0], ["Y", "2c", "1/3", "2/3", 0.25], ["Te", "2d", "2/3", "1/3", 0.25], ["O", "12i", 0.0439, 0.3835, 0.6406]], "relaxed_in": "r²SCAN", "starting_structure": "a calculated one from the Alexandria database"}, "ground_state": {"method": "r²SCAN", "program": "dft", "energy_above_hull_meV_per_atom": 81, "band_gap_eV": 4.06, "band_gap_with_spin_orbit_eV": 4.07, "magnetic_order": "none"}, "run_times": {"this_property": ["HSE06 single point (18 atoms, 32 k-points): 12 s on 16 vCPUs (AMD EPYC).", "HSE06 single point with band energies (18 atoms, 18 k-points, bands at 1 k-point): 12 s on 16 vCPUs (AMD EPYC).", "HSE06+SOC single point with band energies (18 atoms, 18 k-points, bands at 1 k-point): 78 s on 16 vCPUs (AMD EPYC).", "Together these used 27 vCPU-minutes."]}}